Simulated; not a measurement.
{"formula": "V2O4(SO4)", "space_group": "Pnma", "property": "lattice thermal conductivity", "of": {"temperature_K": 300}, "method": {"name": "harmonic phonons by finite displacements in r²SCAN+rVV10", "program": "Our DFT code for the forces and phonopy 4.13 for the interpolation, with our own scripts for the force constants and sums", "known_error": "In our tests of r²SCAN, 11 of 136 crystals with a measured structure had an imaginary mode, and in 7 crystals whose lowest mode was at 20i to 73i cm⁻¹, VASP's lay within 9 cm⁻¹ of it."}, "notes": ["The remaining notes are on the crystal's structure and ground state.", "The gap in r²SCAN+rVV10 is typically 20 to 30% too narrow, by our tests."], "caution": "Some of these results are doubtful; see the notes after them.", "values": {"conductivity_W_per_m_K": null}, "structure": {"cell": {"a": 5.312, "b": 12.616, "c": 8.699}, "sites": [["V", "8d", 0.1661, 0.0442, 0.1196], ["S", "4c", 0.454, 0.25, 0.003], ["O", "4c", 0.0921, 0.25, 0.3549], ["O", "4c", 0.5824, 0.25, 0.8599], ["O", "8d", 0.0687, 0.5358, 0.7322], ["O", "8d", 0.2371, 0.6564, 0.5023], ["O", "8d", 0.1753, 0.5634, 0.0186]], "relaxed_in": "r²SCAN+rVV10", "starting_structure": "a calculated one from the Alexandria database"}, "ground_state": {"method": "r²SCAN+rVV10", "program": "our DFT code", "energy_above_hull_meV_per_atom": 84, "magnetic_order": "none"}, "notes_on_the_results": {"notes": ["No conductivity was calculated, since the Boltzmann equation needs every phonon to be real.", "There are imaginary modes at 6 of the 8 wavevectors that were calculated. The lowest calculated mode is 83i cm⁻¹ at Γ. It has 97% of its kinetic energy on O. O moves furthest. So the crystal would distort at 0 K, unless zero-point motion prevents it. Heat can make such a structure stable, which harmonic phonons can't show.", "The remaining notes are on the crystal's structure and ground state.", "The crystal's relaxation moved far from the starting structure.", "The crystal's strongest bonds, judged by their lengths, formed chains before its relaxation, and now form a three-dimensional network."]}, "run_times": {"this_property": ["Our DFT code, r²SCAN+rVV10 single point, 159 runs: from 18 s (44 atoms, 48 k-points) to 2.1 min (88 atoms, 24 k-points) on 16 vCPUs, summing to 2.5 h.", "Our DFT code, r²SCAN DFPT permittivity and Born charges with their ground state (44 atoms, 40 k-points, further k-points of its own for the field's response): 1.9 min on 16 vCPUs (AMD EPYC).", "phonopy, phonon spectrum and thermal properties from given force constants (44 atoms): 27 s on 4 vCPUs (Intel Xeon).", "phonopy, phonon density of states from given force constants (44 atoms): 3 s on 4 vCPUs (Intel Xeon).", "Together these used 40 vCPU-hours."]}}